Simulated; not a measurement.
{"formula": "NbNi8RhAl2", "space_group": "P4/mmm", "property": "Bader charges", "method": {"name": "r²SCAN, with Bader's analysis of the density", "program": "our DFT code", "known_error": "In our tests on over 100 crystals, our DFT code's and VASP's mean charges of an element differed by 0.01 e in the median, and by about 0.3 e at most, in perchlorates, where our DFT code's match a calculation with all the electrons."}, "notes": ["Sites are numbered by element in the order of the structure's list, and are given only where an element's atoms differ by 0.05 e or more.", "A Bader charge is not an oxidation state: in a salt it's usually smaller, and in an alloy it also counts how the atoms share the space.", "Our own script averages the atoms' charges, and gives any maximum of the density on a bond between two like atoms of a non-metal or metalloid to those atoms.", "Electrons between the atoms, as in an electride, count as an atom's unless the density has a maximum there."], "caution": "The crystal's structure or ground state is in some doubt; see the notes after the results.", "structure": {"cell": {"a": 3.623, "c": 10.64}, "sites": [["Nb", "1a", 0, 0, 0], ["Ni", "2e", 0, 0.5, 0.5], ["Ni", "2h", 0.5, 0.5, 0.3404], ["Ni", "4i", 0, 0.5, 0.1792], ["Rh", "1c", 0.5, 0.5, 0], ["Al", "2g", 0, 0, 0.341]], "relaxed_in": "r²SCAN", "starting_structure": "a calculated one, made by putting other elements into a structure from the Materials Project or the Crystallography Open Database and relaxing it with the learned potential PET-OMat"}, "values": {"mean_charges_e": {"Nb": 1.38, "Ni": -0.57, "Rh": -0.77, "Al": 1.98}, "charges_of_unlike_sites_e": {"Ni1": -0.74, "Ni2": -0.54, "Ni3": -0.5}, "mean_basin_volumes_Å3": {"Nb": 11.7, "Ni": 12.7, "Rh": 15.3, "Al": 5.3}}, "ground_state": {"method": "r²SCAN", "program": "our DFT code", "energy_above_hull_meV_per_atom": 34, "magnetic_order": "ferromagnetic", "kind_of_order_is_decided_in_this_method": false}, "notes_on_the_results": {"notes": ["The remaining notes are on the crystal's structure and ground state.", "The magnetic order is undecided, since the lowest states are too close to rank with confidence. DFT often gives a metal weak moments that the real one lacks, so this one's may not be real."]}, "run_times": {"this_property": ["Our DFT code, r²SCAN single point with Bader charges (12 atoms, 784 k-points, spin-polarised): 45 s on 16 vCPUs (AMD EPYC)."]}}